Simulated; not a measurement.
{"formula": "Sc2ZrRu3", "space_group": "P-3m1", "property": "electric field gradients and quadrupole couplings", "method": {"name": "r²SCAN", "program": "dft", "known_error": "In our tests on 74 crystals, 83 quadrupole couplings of various elements lay typically 10% from the measured ones, and within 25% four times in five, though small ones can be far off."}, "notes": ["The gradients are for atoms at rest. Vzz is the tensor's principal value of largest size. A coupling is the size of eQVzz/h, for the isotope's tabulated quadrupole moment Q (Stone, IAEA, INDC(NDS)-0833, 2021). A site's number counts its element's sites in the structure's order."], "caution": "Some of these results are doubtful; see the notes after them.", "structure": {"cell": {"a": 4.543, "c": 5.564}, "sites": [["Sc", "2d", "1/3", "2/3", 0.3386], ["Zr", "1a", 0, 0, 0], ["Ru", "1b", 0, 0, 0.5], ["Ru", "2d", "1/3", "2/3", 0.837]], "relaxed_in": "r²SCAN", "starting_structure": "a guess, made by putting other elements into another crystal's structure, and relaxing or resizing it with learned potentials"}, "values": {"sites": {"Sc": {"Vzz_1e21_V_per_m2": -0.11, "asymmetry": 0.0, "Vzz_axis": "along c (towards a neighbouring Ru)", "isotope": "45Sc", "quadrupole_coupling_size_MHz": 0.6, "highest_NQR_line_MHz": 0.129}, "Zr": {"Vzz_1e21_V_per_m2": 0.7, "asymmetry": 0.0, "isotope": "91Zr", "quadrupole_coupling_size_MHz": 2.98, "highest_NQR_line_MHz": 0.893}, "Ru1": {"Vzz_1e21_V_per_m2": 1.78, "asymmetry": 0.0, "isotope": "101Ru", "quadrupole_coupling_size_MHz": 19.8, "highest_NQR_line_MHz": 5.95}, "Ru2": {"Vzz_1e21_V_per_m2": -0.78, "asymmetry": 0.0, "isotope": "101Ru", "quadrupole_coupling_size_MHz": 8.64, "highest_NQR_line_MHz": 2.59}}}, "ground_state": {"method": "r²SCAN", "program": "dft", "energy_above_hull_meV_per_atom": 0, "magnetic_order": "none"}, "notes_on_the_results": {"notes": ["At Sc, a coarser mesh of k-points changes the gradient by 11%.", "At Zr, Ru1 and Ru2, a coarser mesh of k-points may change the gradient by up to a quarter, or by 0.04 × 10²¹ V/m² where it is small.", "The remaining notes are on the crystal's structure and ground state.", "Learned potentials relaxed some other structures of this formula and put them higher, and DFT didn't calculate them, so one may still be lower."]}, "run_times": {"this_property": ["r²SCAN single point with electric field gradients (6 atoms, 3,888 k-points): 9 s on 16 vCPUs (AMD EPYC).", "r²SCAN single point with electric field gradients (6 atoms, 2,304 k-points): 22 s on 4 vCPUs (AMD EPYC).", "Together these used 3.9 vCPU-minutes."]}}